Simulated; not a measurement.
{"formula": "C14H12MnN2O4S", "space_group": "P-1", "property": "band gap and magnetic moments under pressure", "method": {"name": "r²SCAN+rVV10, from cells of slightly less and more volume with the shape and atoms relaxed, at 0 K", "program": "dft", "known_error": "In our tests of r²SCAN on nine mostly stiff crystals without moments, the gap's dE/d ln V was on average 1.0 eV from the measured one and its dE/dP 7 meV per GPa, though a soft crystal's error per GPa can be many times that, and those tests say nothing of a magnet's slopes."}, "notes": ["Its molecules, chains or layers are only weakly bound to one another, so the modulus, and any slope per GPa, is rough.", "The remaining notes are on the crystal's structure and ground state.", "Without a U, the gap in r²SCAN+rVV10 of a compound with moments on an open d shell can be several times too narrow.", "r²SCAN+rVV10 can choose the wrong magnetic order, or give one to a crystal that really has none."], "caution": "Some of these results are doubtful; see the notes after them.", "structure": {"cell": {"a": 7.804, "b": 8.997, "c": 10.309, "alpha": 73.81, "beta": 73.18, "gamma": 80.04}, "sites": [["N", "2i", 0.1256, 0.347, 0.1791], ["N", "2i", 0.2416, 0.6242, 0.1007], ["H", "2i", 0.0216, 0.1674, 0.3398], ["H", "2i", 0.0309, -0.005, 0.1842], ["H", "2i", 0.1272, 0.1055, 0.9234], ["H", "2i", 0.2314, 0.3658, 0.8339], ["H", "2i", 0.2543, 0.0018, 0.6981], ["H", "2i", 0.2911, 0.8092, 0.1589], ["H", "2i", 0.3643, 0.0474, 0.5158], ["H", "2i", 0.3492, 0.7812, 0.5865], ["H", "2i", 0.395, 0.5436, 0.7847], ["H", "2i", 0.4794, 0.9279, 0.9214], ["H", "2i", 0.4632, 0.2117, 0.2674], ["H", "2i", 0.4768, 0.3652, 0.4529], ["Mn", "2i", 0.0919, 0.5102, 0.3213], ["C", "2i", 0.0714, 0.1118, 0.1399], ["C", "2i", 0.0686, 0.2058, 0.2271], ["C", "2i", 0.128, 0.1715, -0.0035], ["C", "2i", 0.1666, 0.2283, 0.5825], ["C", "2i", 0.187, 0.3185, 0.9455], ["C", "2i", 0.1891, 0.4014, 0.0407], ["C", "2i", 0.2676, 0.5507, -0.0015], ["C", "2i", 0.2806, 0.6201, 0.4965], ["C", "2i", 0.3094, 0.0937, 0.6084], ["C", "2i", 0.3151, 0.7566, 0.0718], ["C", "2i", 0.3716, 0.6076, 0.8639], ["C", "2i", 0.4163, 0.7148, 0.5086], ["C", "2i", 0.4196, 0.8213, 0.9403], ["C", "2i", 0.4496, 0.7444, 0.835], ["O", "2i", 0.0517, 0.2606, 0.6875], ["O", "2i", 0.1763, 0.5593, 0.6102], ["O", "2i", 0.178, 0.2991, 0.4567], ["O", "2i", 0.2847, 0.6077, 0.3772], ["S", "2i", 0.4865, 0.1571, 0.6566]], "relaxed_in": "r²SCAN+rVV10", "starting_structure": "a measured one from the Crystallography Open Database"}, "values": {"gap_slope_with_pressure_meV_per_GPa": -31.4, "gap_slope_with_log_volume_eV": 0.52, "least_direct_gap_slope_with_log_volume_eV": 0.51, "log_moment_slope_with_log_volume": 0.02, "hydrostatic_bulk_modulus_GPa": 16.6}, "ground_state": {"method": "r²SCAN+rVV10", "program": "dft", "energy_above_hull_meV_per_atom": 197, "band_gap_eV": 1.55, "magnetic_order": "antiferromagnetic"}, "notes_on_the_results": {"notes": ["With 2% less and more volume (steps of 0.02 in ln V), and the shape and atoms relaxed, in the same magnetic order, the pressure changes by +0.35 and −0.31 GPa, which is a bulk modulus of 16.6 GPa. Each 1% of volume changes a by 0.60%, b by 0.17% and c by 0.25%, and the angles too.", "The r²SCAN+rVV10 gap changes by −10 meV when squeezed and by +11 meV when stretched, so dE/d ln V is 0.52 eV and dE/dP is −31.4 meV per GPa.", "The gap stays direct, so the least direct gap has nearly the same slope.", "The integral of the spin density's size, which is 0.15 μB per atom, changes by −0.04% when squeezed and by +0.04% when stretched, so d ln m/d ln V is 0.02.", "A slope of under 1 eV in the volume is within the method's error, so even its sign is unsure.", "The remaining notes are on the crystal's structure and ground state.", "Its volume ends 5% smaller than in the measured structure from which it began. The calculation leaves out thermal and zero-point expansion."]}, "run_times": {"this_property": ["r²SCAN+rVV10 relaxation in a fixed cell, 11 runs (68 atoms, 75 k-points, spin-polarised): from 2.6 min (4 steps) to 13 min (9 steps) on 16 vCPUs, summing to 67 min.", "r²SCAN+rVV10 single point with band energies, 3 runs (68 atoms, 75 k-points, bands at 65 k-points, spin-polarised): 2.2 to 3.0 min each on 16 vCPUs (AMD EPYC), summing to 7.6 min.", "Together these used 20 vCPU-hours."]}}